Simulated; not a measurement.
{"property": "core-level binding energies and their shifts (XPS)", "molecule": "hexyne", "molecule_name": "3-hexyne", "structure_from": "One conformer of a single free molecule, which r²SCAN+rVV10 in our DFT code relaxed from the learned potential OrbMol's. Some such vapours are largely dimers, and some of these compounds may never have been made.", "definition": "A binding energy is the energy that takes one electron out of that atom's core shell, with the other electrons relaxed and the nuclei held, as in the main line of an X-ray photoelectron spectrum (XPS). It counts from the vacuum level. A shift is this line less the other, so that a positive one is a higher binding energy. Its initial-state part is the change in the depth of the shell's Kohn–Sham level without a hole, and its final-state part is the rest, which is negative where the hole is better screened. Satellites, multiplets and vibrations are left out.", "method": "Plane-wave PAW DFT in VASP 6.6.1, in r²SCAN, HSE06, RPBE and PBEsol, all on that one structure, with a cutoff of 450 eV, real-space projectors, Gaussian smearing of 0.05 eV and a cube 18 Å wide, with the Coulomb kernel cut off. The PAW files are C and H. Each energy is the difference of two self-consistent total energies, with and without the hole (ΔSCF). The hole is spherical and has no spin, and the rest of the core is frozen. The runs have no spin. The electron leaves the molecule. With a hole the bands' fillings are held, with few or no empty bands, so VASP's warnings of too few bands and of their order are expected. The energy is minimised until a step gains under 3 meV, or for at most 40 steps (twice, if those still gain over 30), in PBEsol from the ground state's orbitals, and then in each other functional from the last one's. That aims at the state which grows out of the ground state, though where the hole pulls an empty level down, electrons can drift into it. Charges are Bader's, from critic2, and count the hole's own. They're only a rough guide to a shift, since a hole makes its atom's basin swell, and the border between two atoms of one element moves easily.", "scale": "The calculation gives only differences, so each functional is made to match one measured line of each element, which no shift depends on: C 1s at 290.84 eV in CH4 gas (as given by Wang and Chong, 2025).", "known_errors": "Our lab check was on free molecules. r²SCAN missed 90 measured shifts between two gases or two atoms of one by 0.14 eV on average, or 7% of their mean size (HSE06 by 0.16 eV, RPBE by 0.21 eV and PBEsol by 0.17 eV), and by 0.8 at most, and had the right sign in 86 of the 86 of 0.2 eV or more. That met our own marks. On the molecules by which we chose the PAW files, r²SCAN's shifts differed on average from those of all-electron PySCF, whose whole core relaxes, by 0.05 eV for C (1%; 10 molecules; 0.03 eV in the final-state part alone). A line also depends on its structure: bonds 0.02 Å shorter moved one molecule's Hf 4f by 0.22 eV.", "second_code": "PySCF repeated the shifts on the same structures, also with a spherical hole that has no spin, but always in the line's own shell, and with the whole core relaxed. Its r²SCAN has all electrons, scalar relativity (X2C), and Dyall's triple-zeta basis, with its core functions on the hole's atom. That missed 84 of our check's measured shifts by 0.14 eV on average, or 7%, where VASP's r²SCAN missed them by 0.13. Its CCSD(T) correlates the valence of a Hartree–Fock state, in which our own script holds the hole as a fixed potential. It has no relativity, and def2-TZVP, which is uncontracted on the hole's atom. That missed 59 of our check's measured shifts by 0.07 eV on average, or 3%, where VASP's r²SCAN missed them by 0.10.", "lines": [{"line": "C 1s", "atom": "C1", "which_is": "C bonded to 3 H and C", "atoms_like_it_with_itself": 2, "bond_lengths_ang": {"H": [1.09, 1.09, 1.09], "C": [1.53]}, "binding_energy_eV": {"r²SCAN": 290.58, "HSE06": 290.61, "RPBE": 290.54, "PBEsol": 290.61}, "shifts": [{"from": "free CH4's C bonded to 4 H", "eV": {"r²SCAN": -0.26, "HSE06": -0.23, "RPBE": -0.3, "PBEsol": -0.23}, "initial-state_part_in_r²SCAN_eV": 0.4, "final-state_part_in_r²SCAN_eV": -0.66}], "that_shift_in_PySCF": {"eV": {"r²SCAN": -0.26, "CCSD(T)": -0.21}}, "in_r²SCAN": {"bader_charge_without_and_with_the_hole_e": [0.03, -1.06]}}, {"line": "C 1s", "atom": "C2", "which_is": "C bonded to 2 H and 2 C", "atoms_like_it_with_itself": 2, "bond_lengths_ang": {"H": [1.09, 1.09], "C": [1.45, 1.53]}, "binding_energy_eV": {"r²SCAN": 291.28, "HSE06": 291.3, "RPBE": 291.19, "PBEsol": 291.29}, "shifts": [{"from": "free CH4's C bonded to 4 H", "eV": {"r²SCAN": 0.44, "HSE06": 0.46, "RPBE": 0.35, "PBEsol": 0.45}, "initial-state_part_in_r²SCAN_eV": 1.13, "final-state_part_in_r²SCAN_eV": -0.69}], "that_shift_in_PySCF": {"eV": {"r²SCAN": 0.43, "CCSD(T)": 0.4}}, "in_r²SCAN": {"bader_charge_without_and_with_the_hole_e": [0.11, -1.07]}}, {"line": "C 1s", "atom": "C3", "which_is": "C bonded to 2 C", "atoms_like_it_with_itself": 2, "bond_lengths_ang": {"C": [1.21, 1.45]}, "binding_energy_eV": {"r²SCAN": 289.8, "HSE06": 289.9, "RPBE": 289.7, "PBEsol": 289.93}, "shifts": [{"from": "free CH4's C bonded to 4 H", "eV": {"r²SCAN": -1.04, "HSE06": -0.94, "RPBE": -1.14, "PBEsol": -0.91}, "initial-state_part_in_r²SCAN_eV": 0.12, "final-state_part_in_r²SCAN_eV": -1.16}], "that_shift_in_PySCF": {"eV": {"r²SCAN": -1.03, "CCSD(T)": -0.91}}, "in_r²SCAN": {"bader_charge_without_and_with_the_hole_e": [null, -1.28]}}], "agreement_of_the_functionals": {"shifts_whose_sign_they_agree_on": 3, "shifts_whose_sign_they_disagree_on": 0, "their_mean_span": "0.13 eV, or 23% of the shifts' mean size"}, "structure": {"about": "In Å. The atoms with lines are numbered.", "atoms": ["C1 0.00 0.00 0.00", "C2 0.80 0.23 -1.29", "C3 2.18 0.60 -1.03", "C 5.37 0.25 0.46", "C 4.70 1.25 -0.49", "C 3.32 0.91 -0.79", "H 4.83 0.20 1.40", "H 6.40 0.54 0.66", "H 5.37 -0.75 0.02", "H 5.27 1.31 -1.42", "H 4.74 2.25 -0.05", "H 0.32 1.01 -1.88", "H 0.77 -0.68 -1.90", "H 0.44 -0.80 0.59", "H -1.03 -0.27 -0.23", "H -0.01 0.90 0.61"]}, "run_times": ["a molecule's ground state and core hole in PySCF, in r²SCAN, 3 runs (16 atoms): 132 to 154 s each on 16 vCPUs (Intel Xeon).", "a molecule's ground state and core hole in PySCF, in CCSD(T), 3 runs (16 atoms): 1,329 to 1,423 s each on 16 vCPUs (Intel Xeon)."]}